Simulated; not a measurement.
{"formula": "NdBr2F", "space_group": "R3m", "property": "effective masses", "method": {"name": "r²SCAN+rVV10 without spin–orbit coupling or phonons, as the bare bands' conductivity masses, averaged over each edge's carriers at 300 K", "program": "Our DFT code and BoltzTraP2 26.3.1", "known_error": "We have no test with 4f electrons in the core, and in our tests against HSE06 with spin–orbit coupling, r²SCAN's mean masses were 8% off for the electrons of 12 semiconductors and 13% off for the holes of nine, which were mostly too light."}, "notes": ["A carrier's mass is the harmonic mean over directions.", "The distance to the next band is the least at one k-point, among the states within 0.1 eV of the edge.", "Real 4f levels, which are left out, can lie within the gap, and then take the place of a band edge.", "Coordinates of k are in the reciprocal axes of the conventional cell.", "The remaining notes are on the crystal's structure and ground state.", "Nd is calculated as trivalent, with its 4f electrons held in the core, so their moment and levels are left out. Its PAW file is pslibrary's, regenerated with an added f projector that was set by agreement with VASP.", "The gap in r²SCAN+rVV10 is usually too narrow, but the 4f levels that are left out, above all Pr's and Tb's, can really lie inside a wide gap, and make the real one narrower still."], "values": {"electron_mass_mₑ": 0.95, "electron_masses_by_direction_mₑ": {"in the ab plane": 0.71, "along c": 2.9}, "electron_density_of_states_mass_mₑ": 1.1, "effective_density_of_conduction_states_at_300_K_per_cm3": 2.8e+19, "conduction_bottom_at": "zone-boundary point k = (0, 0, 1.5)", "distance_to_the_next_conduction_band_eV": 1.09, "hole_mass_mₑ": 1.1, "hole_masses_by_direction_mₑ": {"in the ab plane": 2.7, "along c": 0.5}, "hole_density_of_states_mass_mₑ": 1.5, "effective_density_of_valence_states_at_300_K_per_cm3": 4.8e+19, "valence_top_at": "Γ", "distance_to_the_next_valence_band_eV": 0.17}, "structure": {"cell": {"a": 4.109, "c": 21.02}, "sites": [["Nd", "3a", 0, 0, 0], ["Br", "3a", 0, 0, 0.2405], ["Br", "3a", 0, 0, 0.4262], ["F", "3a", 0, 0, 0.6666]], "relaxed_in": "r²SCAN+rVV10", "starting_structure": "a calculated one from the Alexandria database"}, "ground_state": {"method": "r²SCAN+rVV10", "program": "our DFT code", "energy_above_hull_meV_per_atom": 0, "magnetic_order_without_4f_moments": "none"}, "notes_on_the_results": {"notes": ["The remaining notes are on the crystal's structure and ground state.", "The crystal's relaxation began in space group Cm with 4 atoms in the primitive cell, and ended within 0.03 Å of the higher symmetry of space group R3m."]}, "run_times": {"this_property": ["Our DFT code, r²SCAN+rVV10 single point with band energies, 5 runs (4 atoms, 100 k-points): from 14 s (bands at 141 k-points) to 38 s (bands at 320 k-points) on 4 vCPUs (Intel Xeon), summing to 2.2 min.", "BoltzTraP2, band interpolation and Boltzmann transport (4 atoms, 4 bands, 633 irreducible k-points): 8 s on 4 vCPUs (AMD EPYC).", "Together these used 9.4 vCPU-minutes."]}}